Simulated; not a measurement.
{"formula": "Sr2AgAu7", "space_group": "P-4m2", "property": "optical response and colour of a metal", "method": {"name": "r²SCAN", "program": "dft", "known_error": "In our tests on 21 metals, its reflectance near 633 nm missed the measured one by 4 percentage points in the median, but by 19 to 28 in copper, TiN and AuAl₂, and in an earlier test by 38 in VN."}, "notes": ["The spectrum is that of independent particles, without local fields or spin–orbit coupling. The free electrons' damping isn't calculated, but taken as 0.1 eV. The transitions between bands are smeared by 0.1 eV, and their lifetimes, which would smooth peaks and dips, are left out.", "A reflectance is a flat surface's at normal incidence, and the colour is that of its mirror reflection in daylight. They and ε are means over polarisations. The film is free-standing and has that mean ε, and the sunlight is AM1.5G. The sphere is far smaller than the wavelength, and a value for a range is a mean over photon energy.", "r²SCAN puts the filled d bands of Au too high, so any transitions from them begin too low, in a true metal by some tenths of an eV.", "The lowest plasmon is taken as the first energy at which ε₁ rises through zero with an ε₂ under 2, or under 5 if that zero is sharp. The strongest peak of energy loss can lie far higher."], "structure": {"cell": {"a": 4.217, "c": 12.7}, "sites": [["Sr", "2g", 0, 0.5, 0.2546], ["Ag", "1a", 0, 0, 0], ["Au", "1b", 0.5, 0.5, 0], ["Au", "1c", 0.5, 0.5, 0.5], ["Au", "1d", 0, 0, 0.5], ["Au", "2g", 0, 0.5, 0.6455], ["Au", "2g", 0, 0.5, 0.8549]], "relaxed_in": "r²SCAN", "starting_structure": "a calculated one from the Alexandria database"}, "values": {"unscreened_plasma_energy_of_free_electrons_eV": 4.43, "least_unscreened_plasma_energy_over_polarisations_eV": 4.26, "polarisation_of_plasmon_and_onset": "along c", "lowest_plasmon_eV": 7.18, "interband_onset_eV": null, "reflectance_percent": {"450 nm": 40, "550 nm": 53, "633 nm": 53, "650 nm": 55}, "permittivity_at_633_nm": {"ε1": -4.9, "ε2": 9.7}, "interband_ε2": {"0.5 eV": 67, "0.75 eV": 47, "1 eV": 32, "1.25 eV": 21, "1.5 eV": 13, "2 eV": 9.6, "3 eV": 7.4, "5 eV": 5.9}, "plasmonic_quality_−ε1/ε2_at_633_nm": 0.5, "colour_CIELAB": {"L*": 77, "a*": -2, "b*": 12, "C*": 12}, "sunlight_absorbed_by_an_opaque_piece_percent": 38, "daylight_through_a_10_nm_film_percent": 44, "width_of_hyperbolic_range_eV": 0.0, "absorption_of_a_small_sphere_in_water_um2_per_um3": {"400 to 700 nm": 30, "700 to 1350 nm": 6.7}, "mean_interband_ε2_from_800_to_2500_nm": 34}, "ground_state": {"method": "r²SCAN", "program": "dft", "energy_above_hull_meV_per_atom": 51, "magnetic_order": "none"}, "notes_on_the_results": {"notes": ["The free electrons' plasma energy is 4.43 eV (4.3 across c and 4.8 along c). The plasmon is given for light polarised along c, where the crystal conducts best. That polarisation's ε₁ first rises through zero at 3.82 eV, but with an ε₂ of 5.4 that is too damped to count as a plasmon. The lowest zero that is sharp, or has little loss, is the plasmon at 7.18 eV. By axis, the lowest plasmons are: none under 8 eV (a zero at 2.40 eV is too damped) across c and 7.18 eV (a zero at 3.82 eV is too damped) along c.", "For light polarised along c, the ε₂ of the transitions between bands is already over 1 at 0.3 eV, the lowest energy that is looked at, so no onset is given. A clear window, in which it stays under 1 just above the plasmon, is looked for only where the plasmon lies under 5 eV.", "At 633 nm, by axis, ε is −1.8 + 9.2i across c and −11 + 11i along c. Depending on the polarisation, it reflects 45% across c and 70% along c, a contrast of 24 points by the unrounded values.", "The absorption of a small sphere of it in water has no strong, clear peak between 0.5 and 5 eV, but rises to 75 μm² per μm³ by 5 eV. The sphere's plasmon needs ε₁ near −3.5 and a small ε₂.", "From 3.83 eV to 5.07 eV, ε₁ is negative for one polarisation and positive for another, and that is the widest of several such stretches. But to count as hyperbolic it has to be larger in size than ε₂ in both, and no such range is 0.05 eV wide. Within that stretch it comes nearest at 4.85 eV, where ε is −0.81 + 5.8i across c and 0.88 + 6.4i along c."]}, "run_times": {"this_property": ["r²SCAN single point with independent-particle optics (10 atoms, 256 k-points, 128-point k-mesh for the optics, 162 bands, k·p interpolation between the k-points): 91 s on 4 vCPUs (AMD EPYC)."]}}